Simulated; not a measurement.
{"formula": "Na4Zr2Si3O12", "space_group": "R-3c", "property": "refractive index and optical absorption", "method": {"name": "r²SCAN by independent particles, moved to HSE06's gap, without excitons, local fields, phonons or spin–orbit coupling", "program": "dft", "known_error": "In our tests on 54 crystals with direct gaps over 1.2 eV, it missed the refractive index measured below the gap by 3% on average, while Abbe numbers were about a quarter too high, and absorption near the edge was often only half the measured."}, "notes": ["The onsets share the error of HSE06's gap. In our tests on 19 crystals other than halides to which it gave over 6 eV, HSE06 missed the measured gap, mostly an edge of absorption, by 0.65 eV on average, and was usually too narrow.", "The remaining notes are on the crystal's structure and ground state.", "A measured crystal that otherwise matches it is reported with a distortion to a lower symmetry, which the calculated one lacks.", "The gap in r²SCAN is typically 20 to 30% too narrow, by our tests."], "values": {"refractive_index_at_long_wavelengths": 1.68, "electronic_permittivity": 2.82, "refractive_index_at_589_nm": 1.7, "refractive_index_at_589_nm_by_polarisation": {"across c": 1.71, "along c": 1.68}, "birefringence_at_long_wavelengths": 0.022, "birefringence_at_589_nm": 0.024, "abbe_number": 49, "onset_of_direct_absorption_at_1_per_μm_eV": 6.6, "onset_above_band_gap_eV": 0.49, "onset_of_direct_absorption_at_10_per_μm_eV": 6.86, "direct_absorption_at_589_nm_per_μm": 0, "efficiency_of_an_ideal_solar_cell_0.5_μm_thick_by_direct_absorption_percent": 0.0}, "measured": ["Measured: refractive index 1.692 (hexagonal, at 589 nm, along c).", "Measured: refractive index 1.715 (hexagonal, at 589 nm, in the basal plane)."], "structure": {"cell": {"a": 9.224, "c": 21.989}, "sites": [["Na", "6b", 0, 0, 0], ["Na", "18e", 0.3675, 0, 0.25], ["Zr", "12c", 0, 0, 0.146], ["Si", "18e", 0.7022, 0, 0.25], ["O", "36f", 0.012, 0.2003, 0.6902], ["O", "36f", 0.0176, 0.1844, 0.417]], "relaxed_in": "r²SCAN", "starting_structure": "a calculated one from the Materials Project"}, "ground_state": {"method": "r²SCAN", "program": "dft", "energy_above_hull_meV_per_atom": 2, "magnetic_order": "none"}, "notes_on_the_results": {"notes": ["Every transition is moved up by 1.04 eV, which makes the least direct gap 6.10 eV, as in HSE06. That is also its band gap.", "The transition across r²SCAN's least direct gap, at Γ, is forbidden or nearly so: its Kane energy 2|p|²/m is under 0.01 eV. The first transition at that point whose mean Kane energy is 1 eV or more lies 0.83 eV higher.", "Direct absorption that is under 1 per μm, but can still matter in a thick piece, begins at the least direct gap of 6.10 eV.", "The polarisations' onsets lie close together: their spread, from where one reaches 1 per μm to where all do, is 0.01 eV.", "Up to 13 eV, the mean ε₂, smoothed by 0.1 eV, has peaks of 3.8 at 7.4 eV, 2.7 at 10.7 eV and 2.8 at 12.2 eV."]}, "run_times": {"this_property": ["HSE06 single point (42 atoms, 2×2×2 k-mesh): 16 s on 16 vCPUs (AMD EPYC).", "r²SCAN single point with independent-particle optics (42 atoms, 3×3×3 k-mesh, 283 bands, k·p interpolation between the k-points): 94 s on 4 vCPUs (AMD EPYC).", "r²SCAN single point with independent-particle optics (42 atoms, 3×3×3 k-mesh, 1 k-point for the optics, 96 empty bands): 34 s on 4 vCPUs (AMD EPYC).", "Together these used 13 vCPU-minutes."]}}